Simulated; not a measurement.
{"formula": "RuOF2", "space_group": "P2_1", "property": "effective masses", "method": {"name": "r²SCAN without spin–orbit coupling or phonons, as the bare bands' conductivity masses, averaged over each edge's carriers at 300 K", "program": "The DFT code and BoltzTraP2 26.3.1", "known_error": "We have no test on magnets or on bands as narrow as its holes', whose masses depend strongly on the functional, and whose real carriers often hop as small polarons."}, "notes": ["A carrier's mass is the harmonic mean over directions.", "The distance to the next band is the least at one k-point, among the states within 0.1 eV of the edge.", "The moments are held in their order, which a real crystal may have lost at 300 K. Another order, even of nearly the same energy, can halve or double a heavy mass.", "Values are capped at 50 mₑ. A heavier mass is only rough, and the interpolation's noise can make it far too light.", "The remaining notes are on the crystal's structure and ground state.", "r²SCAN can choose the wrong magnetic order, or give one to a crystal that really has none."], "caution": "Some of these results are doubtful; see the notes after them.", "values": {"electron_mass_mₑ": 2.3, "electron_masses_by_direction_mₑ": {"at 3° from a": 1.6, "along b": 1.6, "at 3° from the normal to the ab plane": 11}, "electron_density_of_states_mass_mₑ": 2.2, "effective_density_of_conduction_states_at_300_K_per_cm3": 8.3e+19, "distance_to_the_next_conduction_band_of_its_spin_eV": 0.24, "hole_mass_mₑ": 4.5, "hole_masses_by_direction_mₑ": {"along b": 1.8, "at 22° from [101]": 11, "at 15° from [10−1]": "over 50"}, "hole_density_of_states_mass_mₑ": 8.7, "effective_density_of_valence_states_at_300_K_per_cm3": 6.4e+20, "distance_to_the_next_valence_band_of_its_spin_eV": 0.01}, "structure": {"cell": {"a": 4.796, "b": 7.172, "c": 5.422, "beta": 100.87}, "sites": [["Ru", "2a", -0.0001, 0, 0.1961], ["Ru", "2a", 0.4712, 0.2014, 0.5834], ["O", "2a", 0.2135, 0.301, 0.7497], ["O", "2a", 0.3249, 0.9401, 0.4465], ["F", "2a", 0.1871, 0.6145, 0.5414], ["F", "2a", 0.2045, 0.9442, 0.9467], ["F", "2a", 0.2363, 0.2438, 0.2438], ["F", "2a", 0.2998, 0.6133, 0.0879]], "relaxed_in": "r²SCAN", "starting_structure": "a calculated one from the Open Quantum Materials Database"}, "ground_state": {"method": "r²SCAN", "program": "dft", "energy_above_hull_meV_per_atom": 91, "magnetic_order": "antiferromagnetic"}, "notes_on_the_results": {"notes": ["Holes: 1.79 mₑ along b, 11.0 at 22° from [101] and 67 at 15° from [10−1], with a harmonic mean of 4.51. Their density-of-states mass, with all bands and valleys, is 8.70 mₑ. At the edge's own wavevector, the next band of its spin lies 0.28 eV lower. Among the states within 0.1 eV of the edge, that vertical distance falls to about 0.01 eV.", "The gap of these bands, 0.30 eV, is well under HSE06's, 1.68, so their edges may be other states than the real ones, or have other shapes.", "The magnetic cell is twice as large as the crystal's primitive cell. That folds the bands, so the next band can be the same one, brought from another wavevector.", "The remaining notes are on the crystal's structure and ground state.", "Another structure of this formula, one from OQMD in space group Immm, lies 70 meV per atom below the crystal.", "Without a U, the gap in r²SCAN of a compound with moments on an open d shell can be several times too narrow.", "The ground state leaves out spin–orbit coupling, which is strong on Ru, and can change or remove the moments, and with them the order and any gap."]}, "run_times": {"this_property": ["r²SCAN single point with band energies, 6 runs (32 atoms, 112 k-points, spin-polarised): from 32 s (bands at 1 k-point) to 6.5 min (bands at 320 k-points) on 16 vCPUs, summing to 21 min.", "BoltzTraP2, band interpolation and Boltzmann transport (32 atoms, 18 bands, 568 irreducible k-points): 7 s on 4 vCPUs (AMD EPYC).", "Together these used 5.6 vCPU-hours."]}}